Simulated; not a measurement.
{"formula": "ZrNBr", "space_group": "R-3m", "property": "point defect", "of": {"defect": "interstitial Zr"}, "method": {"name": "DD-RSH-CAM supercell at one k-point, with the atoms held where r²SCAN+rVV10 left them after a search in PBEsol, and corrected for its size", "program": "VASP 6.6.1, with our DFT code for the band gap and the permittivities, and pydefect 0.10.1 for the correction"}, "notes": ["Charges from +4 to 0 were calculated, in a supercell of 48 atoms whose images lie 9.6 Å apart. There, at one mean-value k-point, away from Γ, VASP relaxed 14 defect structures with PBEsol, and then, with r²SCAN+rVV10, the best at each charge that the defect held. A relaxation stops, often at its first step in the second functional, once it is predicted to gain under 4 meV more in the first or 8 meV in the second, and that gain is counted. One that runs out of steps may have up to 50 meV left. The size correction (after Kumagai and Oba) uses a static permittivity of 5.9 to 14.4 by axis.", "VASP then ran DD-RSH-CAM on six of the defect's structures and on the perfect cell, with the atoms held. Those are the states that were stable in r²SCAN or might become so, with any other spin that lay lowest in PBEsol but that neither of the two could hold, and the hybrid hasn't tested any other charge. The valence-band top is the perfect cell's highest level, moved by r²SCAN's step from its k-point to the true top, and the gap of 2.9 eV is DD-RSH-CAM's by our DFT code. DD-RSH-CAM's share of exact exchange falls from 100% at short range to 18% at long range, which is the inverse of the crystal's electronic permittivity, and is half way between at 0.4 Å. Where a band edge is made of d levels whose shell isn't full, DD-RSH-CAM's gap can be far too wide: by 1 to 3 eV in the monoxides from MnO to NiO (Liu et al., 2020, J. Phys.: Condens. Matter 32, 015502). In our tests it is 0.7 eV too wide in TiO₂, whose shell is empty, and in LiCoO₂, whose cobalt has no moment, it is 6.5 eV where HSE06 gives 4.2.", "Only its likeliest places were calculated, so a lower one may have been missed.", "The remaining notes are on the crystal's structure and ground state.", "The gap in r²SCAN+rVV10 is typically 20 to 30% too narrow, by our tests."], "caution": "Some of these results are doubtful; see the notes after them.", "values": {"stable_charges": null, "transition_levels": null}, "structure": {"cell": {"a": 3.641, "c": 29.342}, "sites": [["Zr", "6c", 0, 0, 0.1224], ["N", "6c", 0, 0, 0.1961], ["Br", "6c", 0, 0, 0.3884]], "relaxed_in": "r²SCAN+rVV10", "starting_structure": "a calculated one from the Materials Project"}, "ground_state": {"method": "r²SCAN+rVV10", "program": "our DFT code", "energy_above_hull_meV_per_atom": 0, "magnetic_order": "none"}, "notes_on_the_results": {"notes": ["Its levels in DD-RSH-CAM aren't settled, since at a charge of +1 a carrier has a wide orbital, which in so small a cell gains up to 0.3 eV too much by exchange with itself.", "Counting from the valence-band top, the study from r²SCAN+rVV10's energies, in HSE06's gap of 2.4 eV, has (+4/+3) at 0.88 eV; (+3/+2) at 2.00 eV; (+2/+1) not settled; (+1/0) not settled. That puts (+4/+3) 1.48 eV and (+3/+2) 0.36 eV below HSE06's conduction-band bottom. Not all of that study's levels are settled.", "These further numbers aren't settled. Another state at a charge of 0 isn't counted, since a carrier is held only weakly or loosely, and a distortion that wasn't calculated might trap it. If it is counted, then by DD-RSH-CAM's own states, at +4, +3, +2, +1 and 0, (+4/+3) lies 1.05 eV above the valence-band top, (+3/+1) lies 0.62 eV below the conduction-band bottom and (+1/0) lies 0.60 eV below the conduction-band bottom. The energy of so spread an electron depends on the cell. At its one k-point, the perfect crystal's lowest empty level lies 0.15 eV above the conduction-band bottom, and the electron gains up to 0.33 eV by exchange with itself."], "on_the_method": {"known_error": "This sort of defect wasn't checked systematically, but donors' levels deeper than 0.1 eV were 0.4 eV from measured ones on average, and anion vacancies' 0.2 eV."}}, "run_times": {"this_property": ["Our DFT code, r²SCAN DFPT permittivity and Born charges with their ground state (6 atoms, 169 k-points, further k-points of its own for the field's response): 21 s on 4 vCPUs (AMD EPYC).", "Our DFT code, RPA@r²SCAN dielectric matrix at one q-point with its ground state (6 atoms, 16 k-points, 1,008 empty bands, 150 eV screening cutoff): 12 s on 16 vCPUs (AMD EPYC).", "Our DFT code, DD-RSH-CAM single point (6 atoms, 100 k-points): 24 s on 16 vCPUs (AMD EPYC).", "Our DFT code, DD-RSH-CAM's screened stand-in single point with band energies (6 atoms, 100 k-points, bands at 1 k-point): 21 s on 16 vCPUs (AMD EPYC).", "Our DFT code, r²SCAN single point, 2 runs (6 atoms): 6 s (100 k-points) and 9 s (432 k-points) on 4 vCPUs (AMD EPYC).", "Our DFT code, r²SCAN single point with band energies, 2 runs (6 atoms, 100 k-points): 7 s (bands at 33 k-points) and 8 s (bands at 81 k-points) on 4 vCPUs (AMD EPYC).", "Our DFT code, HSE06 single point with band energies (6 atoms, 100 k-points, bands at 1 k-point): 21 s on 16 vCPUs (AMD EPYC).", "Our DFT code, r²SCAN single point with band energies (6 atoms, 169 k-points, bands at 4 k-points): 6 s on 4 vCPUs (AMD EPYC).", "Our DFT code, r²SCAN DFPT Γ-point phonons, permittivity and Born charges with their ground state (6 atoms, 169 k-points, further k-points of its own for the field's response): 14 s on 16 vCPUs (AMD EPYC).", "pydefect, finite-size charge corrections, 19 runs: 2 to 3 s each on 4 vCPUs (AMD EPYC), summing to 43 s.", "Its runs, timed or not, include those on the perfect crystal, and the semilocal search for the defect's structures."]}}